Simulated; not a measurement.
{"property": "binding of a point defect to a dislocation", "host": "SiC", "host_structure": "4H", "dislocation": "basal 30° Shockley partial", "burgers_vector": "1/3⟨1-100⟩, 1.78 Å long", "line": "⟨11-20⟩", "glide_plane": "(0001)", "core": "C core", "form": "glide set, with its core atoms paired along the line", "defect": "B in place of Si", "series": ["Substitutes for Si, and its vacancy, at the basal 30° Shockley partial (C core) in 4H-SiC, by defect", "B in place of Si at the dislocations of 4H-SiC, by dislocation"], "definition": "The defect's energy in the perfect crystal less that at its best place found at the core, each over the same cell without it, so that a positive value means attraction. The defect is defined by the atoms added and removed, and may take any shape. The main value has the Fermi level at the middle of each method's own gap, and on each side the charge that HSE06 makes stable there, among those found. The cores' own bands keep their filling.", "cell": "A periodic cell of 896 atoms, 12.3 Å long along the line, has two straight dislocations of opposite sign, joined by a ribbon of single Shockley stacking fault. Each lies 17 Å from the nearest other, and the cell was strained to cancel its mean stress, except along the line. The two cores are chemically unlike. One dislocation takes the defect.", "method": "Plane-wave PAW DFT in our DFT code, at 0 K, with no vibrations or spin–orbit coupling. Every run has a cutoff of 330 eV (the middle of its fade, and below the program's default for many elements) and Gaussian smearing of 0.01 eV. r²SCAN relaxed the structures, at its own lattice. The values in HSE06 and a dielectric-dependent r²SCAN hybrid (15.1% exact exchange, which is 1/ε∞ in r²SCAN) are single points on those. Each supercell's energy follows our DFT code's search for lower electronic states, magnetic ones included. The reference is a perfect supercell of 896 atoms with the same length along the line. Forces are under 0.02 eV/Å, at the k-point (¼, ¼, ¼). Charged cells have Kumagai and Oba's correction, with r²SCAN's static permittivity (a mean of 10.0), and the two cells are aligned by the potential at the atoms farthest from the cores. A charge counts only where our own test finds its carriers bound to the defect, and not spread through the cell or along a core. A carrier that only a hybrid's own relaxation would trap is missed.", "search": "At the core the learned potential PET-MAD made 68 relaxations, from unlike sites and from random leaps. At each charge of the main search another learned potential relaxed 48 starts. DFT relaxed 22 structures: the lowest of those and some sites picked for their strain or bonding, and at other charges its own lowest and some with a bond opened. The perfect crystal was searched likewise, with 9 in DFT.", "known_errors": "This kind of calculation missed its small check against measurements. In Si, r²SCAN binds neutral O 44% and neutral B 90% more strongly than measured, and neutral Au 53% more weakly, though measurements average over sites. A weaker check of sites, mostly against images of nitride alloys, passed with 9 of 10: in eight cases in GaN, AlN and diamond (four from one experiment) r²SCAN puts the solute on the observed side of the core, as its size alone would, and in GaN it picks the dislocation that gathers more Al, but not the one that gathers more Mg. Binding energies in other hosts, and the charge levels, are unchecked. In 15 repeats, a cell with 1.8 times the atoms changed r²SCAN's binding by 0.025 eV (3%) on average, and by up to 0.08 eV (20%) for a charged dopant in GaAs. In 5, a longer line changed it by 0.016 eV (1%) on average. In 29 random cases, two searches from different seeds, one twice as wide and neither with exchanges of atoms, gave main values within 0.05 eV in 25. For a vacancy and an interstitial in SiC they differed by 0.6 and 0.7 eV (19 and 66%). In 6 cases the energy at some charge differed by over 0.1 eV, so the other charges and the levels are less sure. On 67 bindings in 14 semiconductors, r²SCAN in VASP differed by 0.024 eV (2%) on average, and at most by 0.18 eV (43%), for Cu in InP. That leaves out five in which VASP ended in another spin state, and those in which it gave no value. In 58 tests of r²SCAN, PBEsol and RPBE on small cells, these settings gave forces within 0.5% of those at 600 eV with the default cores.", "charge": {"at_the_core": -1, "in_the_perfect_crystal": -1}, "binding_energy_eV": {"r²SCAN": 0.28, "HSE06": 0.26, "dielectric-dependent r²SCAN hybrid": 0.29}, "agreement": "All find attraction. They span 0.03 eV, or 11% of their mean size.", "by_charge": {"+3": {"r²SCAN at the core": "changes the other dislocation's bonds, probably by passing carriers to it", "r²SCAN in the perfect crystal": "not calculated"}, "+1": {"r²SCAN at the core": "3 C at 1.58–1.72 Å, 0.0 μB", "r²SCAN in the perfect crystal": "leaves holes in a band"}, "0": {"r²SCAN at the core": "3 C at 1.59–1.66 Å, 1.0 μB", "r²SCAN in the perfect crystal": "4 C at 1.75–1.78 Å, 0.9 μB", "binding_eV": {"r²SCAN": 0.62, "HSE06": 0.87}}, "−1": {"r²SCAN at the core": "4 C at 1.67–1.89 Å, 0.0 μB", "r²SCAN in the perfect crystal": "4 C at 1.76–1.78 Å, 0.0 μB", "binding_eV": {"r²SCAN": 0.28, "HSE06": 0.26}}}, "charge_levels": {"about": "Transitions between the charges that count, in eV above the perfect crystal's valence edge, so with no shallow, hydrogen-like ones. HSE06 has only the charges that r²SCAN makes stable in or near its gap, at the core or in the crystal. The core's are given only within the window in which the clean core stays neutral, as judged by the clean array's bands and by opening a bond to trap two carriers. Here it's narrowed by a deeper trap, which separate runs found by relaxing a guest's charged form without the guest.", "r²SCAN": {"crystal's_gap": 2.61, "in_the_perfect_crystal": {"0/−1": 0.12}, "window": [0.44, 1.7], "at_the_core": "none found", "binding_eV_with_the_Fermi_level_at_the_window's_ends": [0.3, 0.28]}, "HSE06": {"crystal's_gap": 3.14, "in_the_perfect_crystal": {"0/−1": 0.15}, "window": [0.46, 2.39], "at_the_core": {"+1/0": 0.73, "0/−1": 0.76}, "binding_eV_with_the_Fermi_level_at_the_window's_ends": [0.83, 0.26]}}, "by_place": {"about": "r²SCAN's binding at each unlike place that it relaxed, with the charge −1 there and in the perfect crystal. The crystal has hexagonal and cubic sites, and the reference is the lower, so a place of the other sort includes their difference.", "columns": ["x from the core's middle (Å)", "y", "the clean site's volume (% over the crystal's)", "nearest atoms", "binding (eV)"], "rows": [[0.0, -2.3, -1.3, "4 C at 1.67–1.89 Å", 0.28], [0.0, -2.3, -0.5, "4 C at 1.73–1.77 Å", 0.21], [4.2, 0.3, -0.8, "4 C at 1.66–1.82 Å", 0.18], [1.6, 0.2, 1.2, "4 C at 1.65–1.86 Å", 0.18], [-4.3, 0.3, -3.1, "4 C at 1.65–1.80 Å", 0.16], [-8.5, 7.9, -0.7, "4 C at 1.76–1.77 Å", -0.08, "between the dislocations"], [1.6, 0.2, 11.6, "4 C at 1.75–1.86 Å", -0.3]]}, "structures_in_r²SCAN": {"about": "Of the main states. Atoms are given in Å from the guest, with z along the line, and at the core y normal to (0001). The crystal's nearest neighbours are 1.89 Å apart. A Löwdin charge depends on its basis, and suits only a comparison of the two places.", "clean_core": {"period_ang": 6.16, "in_6.16_ang_of_line": {"rings_of_3_4_5_or_7_atoms": {"5": 3}, "atoms_without_their_four_usual_neighbours": {"C bonded to 1 C and 3 Si": 2}}, "shortest_and_longest_bonds_ang": {"Si–C": [1.81, 1.98], "C–C": [1.74, 1.74]}, "least_and_greatest_bond_angle_deg": [89, 128]}, "at_the_core": {"ang_from_the_core's_middle": 2.3, "side": "the extra half-plane's (compressed)", "clean_site's_Voronoi_volume_percent_over_the_crystal's": -1.3, "clean_site's_neighbours": {"C": 4}, "electron's_potential_energy_at_the_clean_site_over_the_far_atoms'_eV": 0.16, "nearest_atoms": "4 C at 1.67–1.89 Å", "ang_off_its_site": 0.08, "host_atoms_that_moved_over_0.3_bonds": 0, "Lowdin_charge_e": 0.1, "moment_added_to_the_cell_muB": 0.0, "charge_correction_eV": 0.07, "atoms": ["B 0.00 0.00 0.00", "C 0.89 -0.66 1.25", "C -1.61 -0.57 -0.01", "C 0.00 1.67 0.44", "C 0.81 -0.49 -1.63", "Si 0.04 -0.02 2.78", "C 0.03 1.78 2.21", "Si 2.61 0.04 1.18", "Si -2.49 0.05 -1.52", "Si 1.55 2.50 -0.39", "Si 0.93 -2.49 1.32", "Si -1.70 -2.44 -0.08", "Si -2.57 0.05 1.51", "Si -1.59 2.52 0.17", "Si 0.89 -2.40 -1.70", "C 0.04 -3.12 -0.18", "Si 2.57 0.06 -1.85", "Si 0.05 -0.01 -3.28"]}, "in_the_perfect_crystal": {"nearest_atoms": "4 C at 1.76–1.78 Å", "ang_off_its_site": 0.0, "host_atoms_that_moved_over_0.3_bonds": 0, "Lowdin_charge_e": 0.1, "moment_added_to_the_cell_muB": 0.0, "charge_correction_eV": 0.07, "atoms": ["B 0.00 0.00 0.00", "C 1.66 -0.59 0.00", "C -0.83 -0.59 1.44", "C -0.83 -0.59 -1.44", "C 0.00 1.78 0.00", "Si 2.62 0.00 1.51", "Si 2.62 0.00 -1.51", "Si -2.62 0.00 1.51", "Si -2.62 0.00 -1.51", "Si 1.75 -2.47 0.00", "Si -0.88 -2.47 -1.52", "Si -0.88 -2.47 1.52", "Si 0.00 0.00 3.03", "Si 1.74 2.48 0.00", "Si -0.87 2.48 -1.51", "Si 0.00 0.00 -3.03", "Si -0.87 2.48 1.51"]}}, "run_times": ["r²SCAN relaxation of the host alone in the dipole's cell, with a search for lower electronic states, in our DFT code (896 atoms): 552 s on 32 vCPUs (AMD EPYC).", "a search of a defect's sites and shapes, with the learned potential PET-MAD, 2 runs (896 atoms): 249 to 302 s each on 16 vCPUs (AMD EPYC, Intel Xeon).", "r²SCAN relaxation of the defect in the dipole's cell, with a search for lower electronic states, in our DFT code, 20 runs (896 atoms): 576 to 4,816 s each on 32 vCPUs (AMD EPYC, Intel Xeon).", "relaxations with a learned potential, and not DFT, 7 runs (896 atoms): 9 to 18 s each on one shared H100.", "r²SCAN relaxation of the defect in the dipole's cell, with a search for lower electronic states, in our DFT code, 2 runs (896 atoms): 70 to 74 s each on one H100.", "HSE06 single point of the defect in the dipole's cell, with a search for lower electronic states, in our DFT code, 4 runs (896 atoms): 53 to 59 s each on one H200.", "HSE06 single point of the host alone in the dipole's cell, with a search for lower electronic states, in our DFT code (896 atoms): 57 s on one H200.", "r²SCAN relaxation of carriers that the clean core traps, in the dipole's cell, with a search for lower electronic states, in our DFT code, 2 runs (896 atoms): 652 to 792 s each on 32 vCPUs (AMD EPYC).", "HSE06 single point of carriers that the clean core traps, in the dipole's cell, with a search for lower electronic states, in our DFT code (896 atoms): 57 s on one H200.", "dielectric-dependent r²SCAN hybrid single point of the defect in the dipole's cell, with a search for lower electronic states, in our DFT code (896 atoms): 82 s on one H200.", "dielectric-dependent r²SCAN hybrid single point of the host alone in the dipole's cell, with a search for lower electronic states, in our DFT code (896 atoms): 78 s on one H200.", "r²SCAN relaxation of the host alone in the perfect supercell, with a search for lower electronic states, in our DFT code (896 atoms): 455 s on 32 vCPUs (AMD EPYC).", "r²SCAN relaxation of the defect in the perfect supercell, with a search for lower electronic states, in our DFT code, 9 runs (896 atoms): 890 to 1,501 s each on 32 vCPUs (AMD EPYC, Intel Xeon).", "HSE06 single point of the defect in the perfect supercell, with a search for lower electronic states, in our DFT code, 2 runs (896 atoms): 65 to 68 s each on one H200.", "HSE06 single point of the host alone in the perfect supercell, with a search for lower electronic states, in our DFT code (896 atoms): 61 s on one H200.", "dielectric-dependent r²SCAN hybrid single point of the defect in the perfect supercell, with a search for lower electronic states, in our DFT code (896 atoms): 78 s on one H200.", "dielectric-dependent r²SCAN hybrid single point of the host alone in the perfect supercell, with a search for lower electronic states, in our DFT code (896 atoms): 88 s on one H100."]}